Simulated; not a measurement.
{"series": "Ions by the loss of Cl from SiClI2X, in the gas", "what_changes": "the ligand X", "about": "These values are gathered from the members' own records, and the series may have further members that aren't given here. A pair of members is compared in the methods that have both. The methods disagree on it if two put it in opposite orders, each by more than any stated margin, and it's otherwise too close to tell if one is within that margin. Signs are counted likewise. A percentage is null where the mean size is within the margin. Agreement between methods doesn't show that they're right.", "quantities": [{"quantity": "the threshold at 0 K of dissociative attachment, with the electron on what is lost, in eV", "methods_and_checks": ["A threshold is the least energy that an electron has to bring for the parts at rest, with no barrier or resonance calculated, and a negative one means that the step gives out energy. Single points in PySCF, in a triple-zeta basis with diffuse functions (quadruple zeta for CCSD(T)), on ωB97X-D3(BJ) structures, with a shared spin–orbit shift and, unless the value is vertical, zero-point energy. A member may never have been made. Each ion has the lowest form that any start reached. Other isomers weren't searched for, and may lie lower. Thresholds of attachment aren't checked against measurements."], "members": [{"member": "e⁻ + SiHClI2 → SiHI2 + Cl⁻ (X = H)", "ωB97M-V": 0.94, "PBE0-D3(BJ)": 0.84, "r²SCAN-D4": 0.76, "B2GP-PLYP-D3(BJ)": 0.88, "CCSD(T)": 0.92}, {"member": "e⁻ + SiFClI2 → SiFI2 + Cl⁻ (X = F)", "ωB97M-V": 1.01, "PBE0-D3(BJ)": 0.9, "r²SCAN-D4": 0.84, "B2GP-PLYP-D3(BJ)": 0.95, "CCSD(T)": 1.01}, {"member": "e⁻ + SiClBrI2 → SiBrI2 + Cl⁻ (X = Br)", "ωB97M-V": 0.84, "PBE0-D3(BJ)": 0.72, "r²SCAN-D4": 0.64, "B2GP-PLYP-D3(BJ)": 0.77, "CCSD(T)": 0.81}], "agreement": {"margin": 0.05, "all methods": {"on_each_member's_sign": {"agree": 3, "disagree": 0}, "on_each_pair's_order": {"agree": 3, "disagree": 0}}, "PBE0-D3(BJ) against ωB97M-V": {"on_each_member's_sign": {"agree": 3, "disagree": 0}, "on_each_pair's_order": {"agree": 3, "disagree": 0}, "mean_difference": -0.11, "mean_absolute_difference_as_percent_of_the_mean_size": 11.8, "mean_absolute_difference_in_changes_between_members_as_percent_of_their_mean_size": 11.8}, "r²SCAN-D4 against ωB97M-V": {"on_each_member's_sign": {"agree": 3, "disagree": 0}, "on_each_pair's_order": {"agree": 3, "disagree": 0}, "mean_difference": -0.183, "mean_absolute_difference_as_percent_of_the_mean_size": 19.7, "mean_absolute_difference_in_changes_between_members_as_percent_of_their_mean_size": 17.6}, "B2GP-PLYP-D3(BJ) against ωB97M-V": {"on_each_member's_sign": {"agree": 3, "disagree": 0}, "on_each_pair's_order": {"agree": 3, "disagree": 0}, "mean_difference": -0.0633, "mean_absolute_difference_as_percent_of_the_mean_size": 6.8, "mean_absolute_difference_in_changes_between_members_as_percent_of_their_mean_size": 5.9}, "CCSD(T) against ωB97M-V": {"on_each_member's_sign": {"agree": 3, "disagree": 0}, "on_each_pair's_order": {"agree": 3, "disagree": 0}, "mean_difference": -0.0167, "mean_absolute_difference_as_percent_of_the_mean_size": 1.8, "mean_absolute_difference_in_changes_between_members_as_percent_of_their_mean_size": 17.6}}}, {"quantity": "the threshold at 0 K of dissociative ionisation, in eV", "methods_and_checks": ["A threshold is the least energy that an electron has to bring for the parts at rest, with no barrier or resonance calculated, and a negative one means that the step gives out energy. Single points in PySCF, in a triple-zeta basis with diffuse functions (quadruple zeta for CCSD(T)), on ωB97X-D3(BJ) structures, with a shared spin–orbit shift and, unless the value is vertical, zero-point energy. A member may never have been made. Each ion has the lowest form that any start reached. Other isomers weren't searched for, and may lie lower. The check that follows covers only the members that are marked as within it. On 16 measured thresholds of dissociative ionisation (of halomethanes, three hydrides and three carbonyls), ωB97M-V is off by a mean of 0.25 eV (2.1%), which passes the limit of 3% that was set beforehand, as do its trends."], "members": [{"member": "e⁻ + SiHClI2 → SiHI2⁺ + Cl + 2 e⁻ (X = H)", "ωB97M-V": 11.87, "PBE0-D3(BJ)": 11.81, "r²SCAN-D4": 11.81, "B2GP-PLYP-D3(BJ)": 11.71, "CCSD(T)": 11.78}, {"member": "e⁻ + SiFClI2 → SiFI2⁺ + Cl + 2 e⁻ (X = F)", "ωB97M-V": 12.12, "PBE0-D3(BJ)": 12.07, "r²SCAN-D4": 12.07, "B2GP-PLYP-D3(BJ)": 11.96, "CCSD(T)": 12.04}, {"member": "e⁻ + SiClBrI2 → SiBrI2⁺ + Cl + 2 e⁻ (X = Br)", "ωB97M-V": 11.73, "PBE0-D3(BJ)": 11.65, "r²SCAN-D4": 11.64, "B2GP-PLYP-D3(BJ)": 11.56, "CCSD(T)": 11.65}], "agreement": {"margin": 0.05, "all methods": {"on_each_member's_sign": {"agree": 3, "disagree": 0}, "on_each_pair's_order": {"agree": 3, "disagree": 0}}, "PBE0-D3(BJ) against ωB97M-V": {"on_each_member's_sign": {"agree": 3, "disagree": 0}, "on_each_pair's_order": {"agree": 3, "disagree": 0}, "mean_difference": -0.0633, "mean_absolute_difference_as_percent_of_the_mean_size": 0.5, "mean_absolute_difference_in_changes_between_members_as_percent_of_their_mean_size": 7.7}, "r²SCAN-D4 against ωB97M-V": {"on_each_member's_sign": {"agree": 3, "disagree": 0}, "on_each_pair's_order": {"agree": 3, "disagree": 0}, "mean_difference": -0.0667, "mean_absolute_difference_as_percent_of_the_mean_size": 0.6, "mean_absolute_difference_in_changes_between_members_as_percent_of_their_mean_size": 10.3}, "B2GP-PLYP-D3(BJ) against ωB97M-V": {"on_each_member's_sign": {"agree": 3, "disagree": 0}, "on_each_pair's_order": {"agree": 3, "disagree": 0}, "mean_difference": -0.163, "mean_absolute_difference_as_percent_of_the_mean_size": 1.4, "mean_absolute_difference_in_changes_between_members_as_percent_of_their_mean_size": 2.6}, "CCSD(T) against ωB97M-V": {"on_each_member's_sign": {"agree": 3, "disagree": 0}, "on_each_pair's_order": {"agree": 3, "disagree": 0}, "mean_difference": -0.0833, "mean_absolute_difference_as_percent_of_the_mean_size": 0.7, "mean_absolute_difference_in_changes_between_members_as_percent_of_their_mean_size": 2.6}}}, {"quantity": "the threshold at 0 K of dissociative attachment, with the electron on what remains, in eV", "methods_and_checks": ["A threshold is the least energy that an electron has to bring for the parts at rest, with no barrier or resonance calculated, and a negative one means that the step gives out energy. Single points in PySCF, in a triple-zeta basis with diffuse functions (quadruple zeta for CCSD(T)), on ωB97X-D3(BJ) structures, with a shared spin–orbit shift and, unless the value is vertical, zero-point energy. A member may never have been made. Each ion has the lowest form that any start reached. Other isomers weren't searched for, and may lie lower. Thresholds of attachment aren't checked against measurements."], "members": [{"member": "e⁻ + SiHClI2 → SiHI2⁻ + Cl (X = H)", "ωB97M-V": 1.65, "PBE0-D3(BJ)": 1.69, "r²SCAN-D4": 1.75, "B2GP-PLYP-D3(BJ)": 1.7, "CCSD(T)": 1.64}, {"member": "e⁻ + SiFClI2 → SiFI2⁻ + Cl (X = F)", "ωB97M-V": 1.37, "PBE0-D3(BJ)": 1.43, "r²SCAN-D4": 1.5, "B2GP-PLYP-D3(BJ)": 1.43, "CCSD(T)": 1.42}, {"member": "e⁻ + SiClBrI2 → SiBrI2⁻ + Cl (X = Br)", "ωB97M-V": 1.11, "PBE0-D3(BJ)": 1.16, "r²SCAN-D4": 1.2, "B2GP-PLYP-D3(BJ)": 1.15, "CCSD(T)": 1.12}], "agreement": {"margin": 0.05, "all methods": {"on_each_member's_sign": {"agree": 3, "disagree": 0}, "on_each_pair's_order": {"agree": 3, "disagree": 0}}, "PBE0-D3(BJ) against ωB97M-V": {"on_each_member's_sign": {"agree": 3, "disagree": 0}, "on_each_pair's_order": {"agree": 3, "disagree": 0}, "mean_difference": 0.05, "mean_absolute_difference_as_percent_of_the_mean_size": 3.6, "mean_absolute_difference_in_changes_between_members_as_percent_of_their_mean_size": 3.7}, "r²SCAN-D4 against ωB97M-V": {"on_each_member's_sign": {"agree": 3, "disagree": 0}, "on_each_pair's_order": {"agree": 3, "disagree": 0}, "mean_difference": 0.107, "mean_absolute_difference_as_percent_of_the_mean_size": 7.7, "mean_absolute_difference_in_changes_between_members_as_percent_of_their_mean_size": 7.4}, "B2GP-PLYP-D3(BJ) against ωB97M-V": {"on_each_member's_sign": {"agree": 3, "disagree": 0}, "on_each_pair's_order": {"agree": 3, "disagree": 0}, "mean_difference": 0.05, "mean_absolute_difference_as_percent_of_the_mean_size": 3.6, "mean_absolute_difference_in_changes_between_members_as_percent_of_their_mean_size": 3.7}, "CCSD(T) against ωB97M-V": {"on_each_member's_sign": {"agree": 3, "disagree": 0}, "on_each_pair's_order": {"agree": 3, "disagree": 0}, "mean_difference": 0.0167, "mean_absolute_difference_as_percent_of_the_mean_size": 1.7, "mean_absolute_difference_in_changes_between_members_as_percent_of_their_mean_size": 11.1}}}]}